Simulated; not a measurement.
{"material": "A free film of polar orthorhombic (Pca2₁) ZrO2 with (011) faces, 8 layers of cations thick, at -3% biaxial strain, bare", "series": ["A free film of polar orthorhombic (Pca2₁) ZrO2 with (011) faces, 8 layers of cations thick, bare. What changes is the strain.", "A free film of a compound in the phase polar orthorhombic (Pca2₁) with (011) faces, 8 layers of cations thick, at -3% biaxial strain, bare. What changes is the compound.", "A free film of ZrO2 with faces that come from the fluorite cube's {110}, 8 layers of cations thick, at -3% biaxial strain, bare. What changes is the phase and its face.", "A free film of polar orthorhombic (Pca2₁) ZrO2 with (011) faces, 8 layers of cations thick, at -3% biaxial strain. What changes is what cancels the polarisation's bound charge."], "method": "Plane-wave PAW DFT in VASP 6.6.1, with static nuclei and a 600 eV cutoff, on a neutral periodic film of Zr16O32 with 14 Å of vacuum and a dipole correction. It was cut from the crystal's r²SCAN+rVV10 structure (indexed on a cell of 5.273, 5.062 and 5.085 Å at 90.0°, 90.0° and 90.0°), with a face of 5.115 × 6.960 Å at 90.0°. Energies are on a 2×1 k-mesh that is shifted off Γ. Levels are on a 2×2 one with Γ, which can miss a band's edge, and so are HSE06's energies, as differences from r²SCAN+rVV10's. One-shot HSE06 is HSE06's energy and levels on r²SCAN+rVV10's orbitals, without self-consistency. There is no vibrational energy, substrate or electrode. The learned potential PET-MAD, with an electrostatic term of ours, relaxed 464 arrangements of a face on 1 cut between the layers of cations, with the inside held, and then 43 whole films. It also relaxed 7 starts made from the forms that like films take at another thickness or strain, in a smaller cell or in a like compound. This film comes from such a start. With steps from PET-MAD, r²SCAN+rVV10 relaxed 4 structures, and this is the lowest that keeps the phase. The others ended -3.56, -3.56 and -3.56 eV from it. One that only DFT keeps may have little or no barrier against leaving its phase. No larger cell was searched, and no other phase unless this film or a like one fell into it. Every atom was free, with no symmetry. The other functionals' values are single points on that structure and on its crystal's. By our own marks, a film keeps its phase if at most a twentieth of its middle layers' bonds break, as few are new, and as vectors they lie within 0.35 Å of the crystal's on average. A bond that moves by over 1.2 Å counts as broken.", "known_errors": ["r²SCAN+rVV10's bare surface energies, as means over Wulff shapes, against 17 measured on oxides, nearly all by calorimetry on powders: 28% off on average (our mark is 25%), and 7 are too large in size; the changes between them are 79% off (mark 50%), and 37 of 49 go the right way. This missed our marks. The measurements disagree too: monoclinic ZrO2 has 3.45 J/m² by its heat of solution (Radha et al., 2009), and 1.93 by that of adsorbing water (Drazin and Castro, 2015).", "r²SCAN+rVV10's shifts of the outer atoms, against 18 from diffraction on TiO2, Al2O3, MgO and ZnO: 64% off on average (our mark is 40%), and 12 are too large in size; 16 of 18 have the right sign. This missed our marks.", "The crystals' ionisation energies in HSE06, one-shot or self-consistent, against 9 from photoemission on oxides and GaN: 7% off on average (our mark is 10%), and 3 are too large in size; the changes between them are 71% off (mark 50%), and 24 of 27 go the right way. This missed our marks.", "A search with twice the effort, from another seed, found a lower form, by over 0.02 J/m², in 0 of 40 bare films that keep their phase. The largest gain was 0.00 J/m², or 0% of their mean surface energy.", "The records give the forms so found, but a film with no such start may have missed as much.", "In PBEsol, Quantum ESPRESSO's energies for each area differ from VASP's by 1.1% on average, in 82 of our bare films.", "On average over the 319 of our bare ZrO2 films that had both, one-shot HSE06 differs from self-consistent HSE06 by 0.2% in the energy for each area, +0.05 eV (+0.6%) in the ionisation energy and +0.12 eV (+2.4%) in the gap."], "doubts": ["Some of these results are doubtful; see the notes after them."], "thickness_at_the_crystal's_density_nm": 1.48, "r²SCAN+rVV10_phase": "Of the 81 bonds that its middle has as cut, it has broken 1, and it has made 0 new. As vectors they lie 0.24 Å from the crystal's. The coordination there is 6.5. So it keeps its phase. It is only metastable, as another film that was found lies 3.56 eV a cell (222 meV per cation) lower in r²SCAN+rVV10, at the same lattice. Of the 81 bonds that that one's middle has as cut, it has broken 9, and it has made 9 new. As vectors they lie 0.62 Å from the crystal's. The coordination there is 6.6. So it has left its phase, as it was cut. Of the compound's crystals that we calculated, each turned and strained to fit, the nearest to its middle is tetragonal (P4₂/nmc), with the atoms a root-mean-square 0.20 Å off, and the next is cubic P-43m (the rhombohedral R3m phase before any strain), at 0.27 Å. That is no close fit.", "energies": {"about": "The film's energy over that of its crystal under the same strain, for the area of its two faces, so it's their mean.", "excess_energy_J_per_m2": {"r²SCAN+rVV10": 2.262, "r²SCAN": 2.001, "PBEsol": 1.915, "LDA": 2.216, "one-shot HSE06": 1.894, "HSE06": 1.892, "spread_as_percent_of_the_main_value": 16}, "the_compound's_usual_phase": "monoclinic (P2₁/c)", "the_film's_energy_over_that_phase's_crystal_meV_per_cation": {"r²SCAN+rVV10": 735.8, "r²SCAN": 688.4, "PBEsol": 640.4, "LDA": 680.0, "one-shot HSE06": 655.1, "HSE06": 655.2}, "its_own_crystal's_part_of_that_meV_per_cation": {"r²SCAN+rVV10": 107.6, "r²SCAN": 132.6, "PBEsol": 108.6, "LDA": 64.5, "one-shot HSE06": 129.2, "HSE06": 129.7}}, "r²SCAN+rVV10_stress": {"about": "The film's stress beyond its crystal's, as the mean of its two faces. It's positive where a face would shrink, and x is along the cell's first axis.", "excess_stress_N_per_m": {"xx": 0.61, "yy": 5.03, "xy": 0.82}, "the_crystal's_own_GPa": {"xx": -12.8, "yy": -10.58, "xy": 0.0}}, "r²SCAN+rVV10_polarisation": {"the_crystal's_bound_charge_by_formal_charges": "1.05 e on each face of the cell (47 μC/cm²), positive on the bottom", "cations'_mean_shift_against_the_anions_along_x_y_and_the_normal_A": {"in_the_crystal": [0.0, 0.19, -0.242], "in_the_film's_middle": [0.008, 0.219, -0.097]}, "about_that_shift": "The film's is the crystal's, plus the mean change in each middle cation's offset from the centre of the 8 anions that are its nearest in the unstrained crystal.", "that_shift_in_the_middle_along_the_crystal's_as_percent_of_it": 69}, "levels_eV": {"the_top's_vacuum_over_the_bottom's": {"r²SCAN+rVV10": 1.27, "r²SCAN": 1.26, "PBEsol": 1.05, "LDA": 1.08, "HSE06": 1.5}, "about_the_edges": "Against the vacuum beside each face. The film's own edges are its last filled and first empty levels, wherever in the film they lie. The crystal's edges are those of the bulk, placed by the mean potential at the middle layers' cations, so they leave out surface states and confinement.", "the_film's_own_edges": {"r²SCAN+rVV10": {"top": {"ionisation_energy": 6.35, "electron_affinity": 4.5}, "bottom": {"ionisation_energy": 5.07, "electron_affinity": 3.22}, "gap": 1.86}, "one-shot HSE06": {"top": {"ionisation_energy": 7.1, "electron_affinity": 4.05}, "bottom": {"ionisation_energy": 5.82, "electron_affinity": 2.77}, "gap": 3.05}, "HSE06": {"top": {"ionisation_energy": 7.05, "electron_affinity": 4.33}, "bottom": {"ionisation_energy": 5.55, "electron_affinity": 2.83}, "gap": 2.72}}, "the_crystal's_edges": {"r²SCAN+rVV10": {"top": {"ionisation_energy": 7.76, "electron_affinity": 3.31}, "bottom": {"ionisation_energy": 6.48, "electron_affinity": 2.03}, "gap": 4.45}, "one-shot HSE06": {"top": {"ionisation_energy": 8.51, "electron_affinity": 2.84}, "bottom": {"ionisation_energy": 7.23, "electron_affinity": 1.56}, "gap": 5.67}, "HSE06": {"top": {"ionisation_energy": 8.58, "electron_affinity": 3.0}, "bottom": {"ionisation_energy": 7.08, "electron_affinity": 1.5}, "gap": 5.58}}}, "r²SCAN+rVV10_structure": {"about": "Coordinations are Hoppe's effective ones, with their weighted bond lengths. An anion's charge is Bader's, with its hydrogens'. A face's anions are those down to 1.2 Å under its outer layer of cations.", "space_group_within_0.05_A": "P1", "its_cut_leaves_two_like_faces": false, "the_crystal": {"coordination": 6.8, "bond_A": 2.128, "bader_charge_e": 2.68, "anions": ["4 O on 3 cations at 2.10 Å, -1.33 e", "4 O on 4 cations at 2.17 Å, -1.34 e"]}, "layers_of_cations_from_the_top": {"coordination": [5.3, 6.3, 6.7, 6.5, 6.6, 6.2, 5.9, 4.6], "bond_A": [2.082, 2.119, 2.124, 2.12, 2.123, 2.107, 2.112, 2.039], "bader_charge_e": [2.62, 2.66, 2.68, 2.68, 2.68, 2.67, 2.64, 2.58]}, "spacings_between_them_A": [1.6, 2.006, 1.793, 1.89, 1.816, 1.802, 1.937], "their_changes_from_the_crystal's_percent": [-13.4, 8.6, -2.9, 2.3, -1.7, -2.5, 4.9], "each_face's_anions_and_any_foreign_ones_inside": {"top": ["2 O on 2 cations at 2.00 Å, -1.25 e", "2 O on 3 cations at 2.12 Å, -1.31 e"], "bottom": ["2 O on 2 cations at 2.01 Å, -1.29 e", "2 O on 3 cations at 2.17 Å, -1.34 e"]}, "cell_A": [[5.115, 0.0, 0.0], [0.0, 6.96, 0.0], [0.0, 0.0, 28.8]], "fractional_positions": {"O": "0.4123 0.0099 0.7576; 0.2814 0.5254 0.7376; 0.7635 0.4875 0.7318; 0.8778 0.9143 0.7301; 0.1611 0.2407 0.6869; 0.2587 0.7813 0.6724; 0.6506 0.1900 0.6695; 0.7404 0.7289 0.6610; 0.3548 0.4914 0.6237; 0.2735 0.0264 0.6059; 0.8693 0.4319 0.6057; 0.7753 0.9865 0.5986; 0.1467 0.7413 0.5595; 0.2455 0.2800 0.5418; 0.6342 0.6775 0.5403; 0.7373 0.2358 0.5331; 0.3686 0.9905 0.4962; 0.2569 0.5346 0.4784; 0.8831 0.9168 0.4772; 0.7627 0.4847 0.4673; 0.1272 0.2384 0.4376; 0.2520 0.7840 0.4140; 0.6109 0.1321 0.4117; 0.7498 0.7425 0.4007; 0.3978 0.4723 0.3844; 0.9076 0.3452 0.3534; 0.2301 0.0258 0.3452; 0.0950 0.6892 0.3254; 0.6773 0.9708 0.3167; 0.5552 0.5003 0.2995; 0.0446 0.2261 0.2603; 0.9553 0.7302 0.2424", "Zr": "0.4804 0.2656 0.7301; 0.5375 0.7621 0.7278; 0.0308 0.5192 0.6791; 0.9729 0.9972 0.6677; 0.4795 0.7625 0.6060; 0.5382 0.2575 0.6015; 0.0341 0.0167 0.5438; 0.9691 0.5038 0.5392; 0.4705 0.2705 0.4792; 0.5373 0.7548 0.4726; 0.0295 0.5163 0.4142; 0.9800 0.0068 0.4114; 0.4591 0.7460 0.3516; 0.5230 0.2517 0.3489; 0.0109 0.9546 0.2838; 0.9364 0.4902 0.2822"}}, "notes_on_the_results": {"doubts": ["By formal charges, the crystal's polarisation and any moved ions leave over 11 μC/cm² on each face. So its energy and stress include those of the field and the changed polarisation throughout it, and aren't its faces' own.", "Any faces with which it leaves its phase are passed over, so its faces needn't be those that it has at other thicknesses.", "No barrier towards the lower film was calculated, so this one may only rest on a shoulder on the way there."]}, "run_times": ["a crystal's r²SCAN+rVV10 relaxation in VASP, with steps from PET-MAD, 10 runs (12 to 24 atoms): 274 to 1,537 s each on 16 vCPUs (AMD EPYC, Intel Xeon).", "a crystal's r²SCAN+rVV10 relaxation in VASP, with steps from PET-MAD, 3 runs (12 atoms): 330 to 553 s each on 8 vCPUs (AMD EPYC, Intel Xeon).", "a search of the faces with the learned potential PET-MAD, 2 runs (48 atoms): 196 to 388 s each on 16 vCPUs (Intel Xeon).", "a film's r²SCAN+rVV10 relaxation in VASP, with steps from PET-MAD, 7 runs (48 atoms): 386 to 2,309 s each on 16 vCPUs (AMD EPYC, Intel Xeon).", "relaxations with the learned potential PET-MAD, 2 runs (48 atoms): 36 to 81 s each on 8 vCPUs (AMD EPYC, Intel Xeon).", "a film's single points in VASP, in r²SCAN+rVV10, r²SCAN, PBEsol and the LDA, with Bader's charges by critic2 (48 atoms): 853 s on 16 vCPUs (Intel Xeon).", "a film's one-shot HSE06 single point in VASP, after one in r²SCAN+rVV10 (48 atoms): 605 s on 16 vCPUs (Intel Xeon).", "a film's HSE06 single point in VASP, after one in r²SCAN+rVV10 (48 atoms): 4,429 s on 32 vCPUs (AMD EPYC).", "a crystal's single points in VASP, in r²SCAN+rVV10, r²SCAN, PBEsol and the LDA, with Bader's charges by critic2, 2 runs (12 atoms): 153 to 174 s each on 8 vCPUs (AMD EPYC).", "a crystal's one-shot HSE06 single point in VASP, after one in r²SCAN+rVV10, 4 runs (12 atoms): 160 to 197 s each on 8 vCPUs (AMD EPYC, Intel Xeon).", "a crystal's HSE06 single point in VASP, after one in r²SCAN+rVV10, 4 runs (12 atoms): 850 to 1,197 s each on 32 vCPUs (AMD EPYC).", "a crystal's single points in VASP, in r²SCAN+rVV10, r²SCAN, PBEsol and the LDA, with Bader's charges by critic2, 2 runs (12 atoms): 179 to 240 s each on 16 vCPUs (AMD EPYC)."]}